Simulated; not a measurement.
{"formula": "Ca3Al3NbSi2O14", "space_group": "P321", "property": "point defect", "of": {"defect": "N on O's site", "site": ["O", "6g", 0.0905, 0.2269, 0.7579]}, "method": {"name": "HSE06 supercell at one k-point, with the atoms held where r²SCAN left them after a search in PBEsol, and corrected for its size", "program": "VASP 6.6.1, with our DFT code for the band gap and the permittivities, and pydefect 0.10.1 for the correction"}, "notes": ["Only the nearest neighbours are listed, so longer bonds may be left out.", "The remaining notes are on the crystal's structure and ground state.", "In a wide-gap oxide of Ti, V, Nb, Ta, Mo or W, the gap in r²SCAN is typically 0 to 15% below the measured edge of absorption, by our tests."], "caution": "Some of these results are doubtful; see the notes after them.", "structure": {"cell": {"a": 8.011, "c": 4.911}, "sites": [["Ca", "3e", 0.4232, 0, 0], ["Al", "3f", 0.7435, 0, 0.5], ["Nb", "1a", 0, 0, 0], ["Si", "2d", "1/3", "2/3", 0.4558], ["O", "2d", "1/3", "2/3", 0.7812], ["O", "6g", 0.0905, 0.2269, 0.7579], ["O", "6g", 0.155, 0.6835, 0.3197]], "relaxed_in": "r²SCAN", "starting_structure": "a calculated one from the Materials Cloud three-dimensional crystals database, as copied in the data set Massive Atomic Diversity"}, "values": {"host_band_gap_eV": 5.59, "stable_charges": null, "transition_levels": [{"charges": "+3/+2", "above_valence_band_eV": 1.06, "below_conduction_band_eV": 4.53}, {"charges": "+2/0", "above_valence_band_eV": null, "below_conduction_band_eV": null}, {"charges": "0/-1", "above_valence_band_eV": 2.16, "below_conduction_band_eV": 3.43}]}, "ground_state": {"method": "r²SCAN", "program": "our DFT code", "energy_above_hull_meV_per_atom": 17, "magnetic_order": "none"}, "notes_on_the_results": {"notes": ["Charges from +3 to −1 were calculated, in a supercell of 69 atoms whose images lie 9.4 Å apart. There, at one mean-value k-point, away from Γ, VASP relaxed 17 defect structures with PBEsol, and then, with r²SCAN, the best at each charge that the defect held. A relaxation stops, often at its first step in the second functional, once it is predicted to gain under 4 meV more in the first or 8 meV in the second, and that gain is counted. One that runs out of steps may have up to 50 meV left. The size correction (after Kumagai and Oba) uses a static permittivity of 14.0 to 17.0 by axis. Of three sites it is on the one that is lowest at a charge of −1, by 0.42 and 0.83 eV in PBEsol. Its other charges were started only there, and on another site its levels may differ.", "VASP then ran HSE06 on five of the defect's structures and on the perfect cell, with the atoms held. Those are the states that were stable in r²SCAN or might become so, and the hybrid hasn't tested any other charge. The valence-band top is the perfect cell's highest level, moved by r²SCAN's step from its k-point to the true top, and the gap of 5.6 eV is HSE06's by our DFT code.", "The study in r²SCAN has these doubts. The closed shell at a charge of +1 came out unstable beside a stable open one, from whose structure it wasn't started. So a lower form or spin of it may have been missed, and its energy and levels aren't settled. The hybrid ran only on its structures, so a level beside a charge of +1 isn't settled here either.", "As the Fermi level rises through the gap, the defect's charge seems to go from +3 to +2, then 0, then −1. (+3/+2) lies 1.06 eV above the valence-band top and 4.53 eV below the conduction-band bottom. (+2/0) isn't settled, and came out 2.08 eV above the valence-band top and 3.51 eV below the conduction-band bottom. It takes more than one electron at once (negative U), and there the charge +1 lies 0.11 eV higher. (0/−1) lies 2.16 eV above the valence-band top and 3.43 eV below the conduction-band bottom.", "Counting from the valence-band top, the study from r²SCAN's energies, in the same gap, has (+3/+2) at 1.09 eV; (+2/0) at 1.99 eV; (0/−1) at 2.23 eV. Not all of that study's levels are settled.", "At a charge of −1, it has 1 Al at 1.81 Å, 1 Nb at 1.90 Å and 1 Ca at 2.38 Å, where O had 1 Al at 1.76 Å, 1 Nb at 1.98 Å and 1 Ca at 2.36 Å. At a charge of 0, with one unpaired electron and 74% of the atoms' spin on one N, it has 1 Al at 1.84 Å, 1 Nb at 2.06 Å and 1 Ca at 2.41 Å, where O had 1 Al at 1.76 Å, 1 Nb at 1.98 Å and 1 Ca at 2.36 Å. At a charge of +2, with one unpaired electron and 67% of the atoms' spin on one N, it has 1 O at 1.43 Å and 1 Al at 1.87 Å, where O had 1 Al at 1.76 Å, 1 Nb at 1.98 Å and 1 Ca at 2.36 Å (of which 1 Ca is now 2.70 Å away and 1 Nb is now 2.54 Å away), and lies 0.7 Å off the site, and one O atom has moved 0.7 Å towards the defect's site. At a charge of +3, it has 1 O at 1.32 Å and 1 Al at 1.90 Å, where O had 1 Al at 1.76 Å, 1 Nb at 1.98 Å and 1 Ca at 2.36 Å (of which 1 Ca is now 2.82 Å away and 1 Nb is now 2.54 Å away), and lies 0.6 Å off the site, and one O atom has moved 0.9 Å towards the defect's site.", "At a charge of +3, HSE06 leaves a force of 2.0 eV/Å, net of any in the perfect cell, on an atom, so that state might gain up to some tenths of an eV by relaxing.", "In the study in r²SCAN, the last hole at a charge of +3 is bound hardly more deeply, if at all, than one that traps itself in the perfect crystal, which gains 1.19 eV with its self-interaction avoided. So it may belong or pass to the host, and that charge may not be stable. In such a compound of Nb, HSE06's gap may be too wide as well as too narrow, and the levels' depths err with it."], "on_the_method": {"known_error": "Only two deep acceptors' levels were checked, which were 0.06 and 0.13 eV deeper than measured."}}, "run_times": {"this_property": ["Our DFT code, r²SCAN single point (23 atoms, 36 k-points): 12 s on 4 vCPUs (AMD EPYC).", "Our DFT code, HSE06 single point with band energies (23 atoms, 36 k-points, bands at 5 k-points): 79 s on 16 vCPUs (AMD EPYC).", "Our DFT code, r²SCAN single point with band energies (23 atoms, 72 k-points, bands at 4 k-points): 16 s on 4 vCPUs (AMD EPYC).", "Our DFT code, r²SCAN DFPT Γ-point phonons, permittivity and Born charges with their ground state (23 atoms, 36 k-points, further k-points of its own for the field's response): 42 s on 16 vCPUs (AMD EPYC).", "pydefect, finite-size charge corrections, 22 runs: 2 to 4 s each on 4 vCPUs, summing to 62 s.", "Its runs, timed or not, include those on the perfect crystal, and the semilocal search for the defect's structures."]}}